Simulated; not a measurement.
{"formula": "Rb2Ni3S4", "space_group": "Fmmm", "property": "dielectric response", "method": {"name": "r²SCAN perturbation theory, at 0 K", "program": "dft", "known_error": "In our tests against measurements, in r²SCAN, electronic permittivities over 5, in transition metals' compounds, were typically 16% too high (12 crystals), and static ones under 20 in those compounds were 13% off (10, mostly measured at room temperature)."}, "notes": ["In our tests on crystals that have gaps under 1.5 eV and no Pb or Bi, the electronic permittivity was up to 40% off.", "The indices and the reflectance, at normal incidence, hold well below the gap and above the vibrations, and the polarisability is by Clausius and Mossotti's relation. A single permittivity is a mean over directions, and the single index and the reflectance follow from the mean electronic permittivity. The principal indices are listed lowest first, and the birefringence is their spread.", "Tensors have x along a and y in the plane of a and b, and a Born tensor is that of the atom at its site's listed position, with a row for each direction of the field. An element's sites are numbered in the structure's order.", "The listed frequencies are harmonic, at Γ and transverse, with each degenerate set given once. Stability away from Γ wasn't calculated."], "caution": "Some of these results are doubtful; see the notes after them.", "values": {"static_permittivity": 8.8, "electronic_permittivity": 6.18, "ionic_permittivity": 2.62, "refractive_index": 2.49, "principal_refractive_indices": [2.028, 2.682, 2.69], "birefringence": 0.661, "reflectance_below_the_gap": 0.182, "electronic_polarisability_Å3_per_formula_unit": 30.4, "static_permittivity_tensor": [[9.52, 0, 0], [0, 9.41, 0], [0, 0, 7.47]], "electronic_permittivity_tensor": [[7.23, 0, 0], [0, 7.19, 0], [0, 0, 4.11]], "born_charges_e": [{"site": "Rb", "mean": 1.38, "tensor": [[1.35, 0, 0], [0, 1.47, 0], [0, 0, 1.33]]}, {"site": "Ni1", "mean": 0.06, "tensor": [[-0.32, 0, 0], [0, 0.29, 0], [0, 0, 0.21]]}, {"site": "Ni2", "mean": 0.09, "tensor": [[0.22, 0.36, 0], [0.38, -0.2, 0], [0, 0, 0.23]]}, {"site": "S", "mean": -0.75, "tensor": [[-0.7, 0, 0], [0, -0.71, 0.12], [0, 0.02, -0.84]]}], "infrared_active_frequencies_cm-1": [71, 84, 93, 133, 166, 181, 183, 225, 310, 345, 346, 347, 364], "permittivity_that_each_adds": [1.07, 0.73, 0.71, 0.0, 0.0, 0.0, 0.0, 0.0, 0.0, 0.04, 0.03, 0.03, 0.0], "other_optical_frequencies_cm-1": [68, 79, 83, 168, 242, 246, 291, 296, 297, 303, 376], "highest_polar_longitudinal_frequency_cm-1": 364}, "structure": {"cell": {"a": 5.865, "b": 9.934, "c": 13.804}, "sites": [["Rb", "8i", 0, 0, 0.3383], ["Ni", "4a", 0, 0, 0], ["Ni", "8e", 0.25, 0.25, 0], ["S", "16m", 0, 0.1677, 0.1037]], "relaxed_in": "r²SCAN", "starting_structure": "a calculated one from the Materials Project"}, "ground_state": {"method": "r²SCAN", "program": "dft", "energy_above_hull_meV_per_atom": 0, "magnetic_order": "none"}, "notes_on_the_results": {"notes": ["The k-mesh may be coarse for the vibrations. It wasn't refined further, since a small error in their forces would change the static permittivity by under 4%.", "The least direct gap is only 1.20 eV in r²SCAN, whose gaps are usually too narrow, so the electronic permittivity and the figures that grow with it may be too large. In our tests r²SCAN's ε∞ was 7% above measurement in GaAs, but 29% in Cu₂O, whose band edge has d states.", "Of the 2.62 that the ions add to the mean permittivity, 1.07 comes from the vibration at 71 cm⁻¹ (kinetic energy 64% Rb, 20% Ni and 16% S), 0.73 from that at 84 cm⁻¹ (64% Rb, 22% Ni and 14% S) and 0.71 from that at 93 cm⁻¹ (64% Rb, 23% Ni and 13% S). The polar vibrations' mean frequency, weighted by what each adds and taken over inverse squares, is 81 cm⁻¹.", "The lowest optical vibration's kinetic energy is 99% Rb, and the highest one's 100% S.", "The structure's symmetry forbids piezoelectricity.", "The remaining notes are on the crystal's structure and ground state.", "At its size, the gap in r²SCAN is typically 20 to 40% too narrow, by our tests, and can be under half the real one."]}, "run_times": {"this_property": ["r²SCAN DFPT Γ-point phonons, permittivity and Born charges with their ground state (9 atoms, 135 k-points, further k-points of its own for the field's response): 26 s on 16 vCPUs (AMD EPYC)."]}}